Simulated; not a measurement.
{"formula": "CsRbAgAs", "space_group": "P2_1/m", "property": "effective masses", "method": {"name": "r²SCAN+rVV10 without spin–orbit coupling or phonons, as the bare bands' conductivity masses, averaged over each edge's carriers at 300 K", "program": "The DFT code and BoltzTraP2 26.3.1", "known_error": "In our tests against HSE06 with spin–orbit coupling, r²SCAN's mean masses were 8% off for the electrons of 12 semiconductors and 13% off for the holes of nine, which were mostly too light."}, "notes": ["A carrier's mass is the harmonic mean over directions.", "The distance to the next band is the least at one k-point, among the states within 0.1 eV of the edge.", "Coordinates of k are in the reciprocal axes of the conventional cell.", "The remaining notes are on the crystal's structure and ground state.", "The gap in r²SCAN+rVV10 is typically 20 to 30% too narrow, by our tests."], "values": {"electron_mass_mₑ": 0.4, "electron_masses_by_direction_mₑ": {"along b": 0.25, "along a": 0.48, "normal to the ab plane": 0.68}, "electron_density_of_states_mass_mₑ": 0.5, "effective_density_of_conduction_states_at_300_K_per_cm3": 8.8e+18, "conduction_bottom_at": "zone-boundary point k = (0, 0, 0.5)", "distance_to_the_next_conduction_band_eV": 0.26, "hole_mass_mₑ": 2.6, "hole_masses_by_direction_mₑ": {"at 6° from a": 1.6, "along b": 3.7, "at 6° from the normal to the ab plane": 4.0}, "hole_density_of_states_mass_mₑ": 2.4, "effective_density_of_valence_states_at_300_K_per_cm3": 9.4e+19, "valence_top_at": "Γ", "distance_to_the_next_valence_band_eV": 0.36}, "structure": {"cell": {"a": 6.487, "b": 6.218, "c": 6.991, "beta": 106.41}, "sites": [["Cs", "2e", 0.4535, 0.25, 0.8194], ["Rb", "2e", 0.8051, 0.25, 0.4915], ["Ag", "2a", 0, 0, 0], ["As", "2e", 0.2287, 0.25, 0.2612]], "relaxed_in": "r²SCAN+rVV10", "starting_structure": "a calculated one from the Open Quantum Materials Database"}, "ground_state": {"method": "r²SCAN+rVV10", "program": "dft", "energy_above_hull_meV_per_atom": 1, "magnetic_order": "none"}, "run_times": {"this_property": ["r²SCAN+rVV10 single point with band energies, 6 runs (8 atoms, 36 k-points): from 7 s (bands at 63 k-points) to 16 s (bands at 320 k-points) on 16 vCPUs (Intel Xeon), summing to 73 s.", "BoltzTraP2, band interpolation and Boltzmann transport (8 atoms, 6 bands, 701 irreducible k-points): 26 s on 4 vCPUs (AMD EPYC).", "Together these used 21 vCPU-minutes."]}}